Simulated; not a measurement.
{"formula": "Y2Pd5Cu2Zn", "space_group": "P4/mbm", "property": "relaxed structure and formation energy", "method": {"name": "r²SCAN", "program": "dft", "known_error": "On alloys and other crystals with few anions or none in our tests, it missed measured formation enthalpies by 0.05 eV per atom and volumes by 1.5% on average. Its competing phases and elements may have used any of our builds. Put on one zero, their energies agreed within 0.13 meV per atom in nine of ten, but about one magnetic run in fifty ended in another state."}, "notes": ["A learned potential took the relaxation's first steps, and DFT finished it. No distortion of lower symmetry was looked for, except any that an order of spins or orbitals brings, so the crystal may be unstable against one.", "The hull is built from a list of measured and predicted phases of these elements, in the same method. Most of those were relaxed by a learned potential and then loosely by DFT, which in a few left the potential's cell as it was.", "In our tests the cohesive energies of 22 transition metals missed by 0.4 eV per atom on average, and a compound carries its elements' errors in proportion.", "The states at the Fermi level are averaged over about 0.1 eV.", "A label such as Pd1 counts that element's sites, in the structure's order.", "The formation energy is relative to hcp Y (ferromagnetic in r²SCAN, unlike the real metal; the moments lower that metal by about 40 meV per Y atom), fcc Pd (ferromagnetic in r²SCAN, unlike the real metal; the moments lower that metal by about 10 meV per Pd atom), fcc Cu and hcp Zn.", "Our list of phases has no other structure of this formula, so none was compared."], "structure": {"cell": {"a": 9.315, "c": 3.81}, "sites": [["Y", "4g", 0.1755, 0.6755, 0], ["Pd", "2c", 0, 0.5, 0.5], ["Pd", "8j", 0.0682, 0.2015, 0.5], ["Cu", "4g", 0.3773, 0.8773, 0], ["Zn", "2a", 0, 0, 0]], "relaxed_in": "r²SCAN", "before_relaxation": {"source": "a calculated one from the Alexandria database", "space_group": "P4/mbm", "cell": {"a": 9.394, "c": 3.872}, "sites": [["Y", "4g", 0.1754, 0.6754, 0], ["Pd", "2c", 0, 0.5, 0.5], ["Pd", "8j", 0.0689, 0.2017, 0.5], ["Cu", "4g", 0.3777, 0.8777, 0], ["Zn", "2a", 0, 0, 0]]}}, "values": {"formation_energy_eV_per_atom": -0.64, "energy_above_hull_meV_per_atom": 51, "cohesive_energy_eV_per_atom": 4.44, "band_gap_eV": 0.0, "states_at_fermi_level_per_eV_per_atom": 0.36, "unenhanced_sommerfeld_coefficient_mJ_per_K2_per_mol_of_atoms": 0.85, "density_g_per_cm3": 9.06, "volume_Å3_per_atom": 16.53, "magnetic_order": "none", "dimensions_of_bonding": 3, "is_polar": false, "nearest_neighbours_Å": {"Pd–Cu": 2.5, "Y–Cu": 2.66, "Pd–Zn": 2.75}, "neighbours": {"Y": "3 Cu (1 at 2.66 and 2 at 2.82 Å), 10 Pd (2 at 3.00, 4 at 3.06 and 4 at 3.18 Å) and 2 Zn at 3.44 Å", "Pd1": "4 Cu at 2.50 Å, 4 Pd at 2.85 Å and 4 Y at 3.00 Å", "Pd2": "2 Cu at 2.56 Å, 2 Zn at 2.75 Å, 4 Pd (2 at 2.80, 1 at 2.85 and 1 at 3.03 Å) and 4 Y (2 at 3.06 and 2 at 3.18 Å)", "Cu": "6 Pd (2 at 2.50 and 4 at 2.56 Å) and 3 Y (1 at 2.66 and 2 at 2.82 Å)", "Zn": "8 Pd at 2.75 Å and 4 Y at 3.44 Å"}, "shortest_distances_of_other_pairs_Å": {"Cu–Cu": 3.23, "Cu–Zn": 3.7, "Y–Y": 3.81, "Zn–Zn": 3.81}, "lowest_mixture_of_other_formulas": [{"formula": "Y2Pd5Cu", "space_group": "Pbam", "share_of_atoms": 0.4, "formation_energy_eV_per_atom": -0.807, "structure_is_by_analogy": true}, {"formula": "Y6Pd13Zn4", "space_group": "Im-3m", "share_of_atoms": 0.383, "formation_energy_eV_per_atom": -0.859, "structure_is_by_analogy": true}, {"formula": "Cu", "share_of_atoms": 0.15}, {"formula": "PdZn", "space_group": "P4/mmm", "share_of_atoms": 0.067, "formation_energy_eV_per_atom": -0.596, "structure_is_from": "the Materials Project"}], "energy_above_that_mixture_meV_per_atom": 51}, "notes_on_the_results": {"notes": ["No lower state came from starting with parallel spins."]}, "run_times": {"relaxation_and_ground_state": ["The learned potential PET-MAD, first guess at the structure, which DFT may not use (20 atoms): 12 s on 4 vCPUs (AMD EPYC).", "r²SCAN single point, 2 runs (20 atoms): 18 s (108 k-points, light settings) and 44 s (32 k-points, spin-polarised) on 4 vCPUs (Intel Xeon).", "r²SCAN single point, 3 runs (20 atoms): from 6 s (108 k-points, spin-polarised, light settings) to 21 s (256 k-points) on 16 vCPUs, summing to 39 s.", "r²SCAN relaxation (20 atoms, 108 k-points, 6 steps): 7 s on 16 vCPUs (AMD EPYC).", "r²SCAN single point with band energies (20 atoms, 126 k-points, bands at 96 k-points): 36 s on 16 vCPUs (Intel Xeon).", "Together these used 27 vCPU-minutes."]}}